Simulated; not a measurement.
{"formula": "Mg2Al2S5", "space_group": "P-3m1", "property": "point defect", "of": {"defect": "Al on Mg's site"}, "method": {"name": "HSE06 supercell at one k-point, with the atoms held where r²SCAN+rVV10 left them after a search in PBEsol, and corrected for its size", "program": "VASP 6.6.1, with our DFT code for the band gap and the permittivities, and pydefect 0.10.1 for the correction"}, "notes": ["Charges from +1 to −1 were calculated, in a supercell of 63 atoms whose images lie 9.7 Å apart. There, at one mean-value k-point, away from Γ, VASP relaxed eleven defect structures with PBEsol, and then, with r²SCAN+rVV10, the best at each charge that the defect held. A relaxation stops, often at its first step in the second functional, once it is predicted to gain under 4 meV more in the first or 8 meV in the second, and that gain is counted. One that runs out of steps may have up to 50 meV left. The size correction (after Kumagai and Oba) uses a static permittivity of 6.6 to 9.6 by axis.", "Only the nearest neighbours are listed, so longer bonds may be left out.", "The remaining notes are on the crystal's structure and ground state.", "The gap in r²SCAN+rVV10 is typically 20 to 30% too narrow, by our tests."], "caution": "Some of these results are doubtful; see the notes after them.", "structure": {"cell": {"a": 3.683, "c": 15.205}, "sites": [["Mg", "2d", "1/3", "2/3", 0.0992], ["Al", "2d", "1/3", "2/3", 0.6692], ["S", "1a", 0, 0, 0], ["S", "2d", "1/3", "2/3", 0.3934], ["S", "2d", "1/3", "2/3", 0.811]], "relaxed_in": "r²SCAN+rVV10", "starting_structure": "a calculated one, made by putting other elements into a structure from the Materials Project or the Crystallography Open Database and relaxing it with the learned potential PET-OMat"}, "values": {"host_band_gap_eV": 2.94, "stable_charges": null, "transition_levels": [{"charges": "+1/-1", "above_valence_band_eV": null, "below_conduction_band_eV": null}]}, "ground_state": {"method": "r²SCAN+rVV10", "program": "our DFT code", "energy_above_hull_meV_per_atom": 29, "magnetic_order": "none"}, "notes_on_the_results": {"notes": ["VASP then ran HSE06 on two of the defect's structures and on the perfect cell, with the atoms held. Those are the states that were stable in r²SCAN or might become so, and the hybrid hasn't tested any other charge. The valence-band top is the perfect cell's highest level, moved by r²SCAN's step from its k-point to the true top, and the gap of 2.9 eV is HSE06's by our DFT code.", "As the Fermi level rises through the gap, the defect's charge seems to go from +1 to −1. (+1/−1) isn't settled: at a charge of 0, the search for a trapped electron found only one that has at most a quarter of its orbital on any one atom, and whose depth this method can't give. Such a carrier can still be a small polaron that one atom shares with its neighbours. By r²SCAN or r²SCAN+rVV10, with the self-interaction taken out, most that we examined had over two thirds of their orbital on seven atoms. Whatever that state's energy, the charges +1 and −1 cross 2.61 eV above the valence-band top and 0.33 eV below the conduction-band bottom, so the donor level is at least that deep. The charge of −1 may not be stable at all, since the state at a charge of 0 may lie lower.", "Counting from the valence-band top, the study from r²SCAN+rVV10's energies, in the same gap, has (+1/−1) unsettled at 2.62 eV. Not all of that study's levels are settled.", "At a charge of +1, it has 6 S at 2.42 to 2.46 Å, where Mg had 6 S at 2.53 to 2.61 Å. At a charge of −1, it has 6 S at 2.37 to 2.54 Å, where Mg had 6 S at 2.53 to 2.61 Å.", "At a charge of −1 the extra electrons spread widely from each of the search's usual starting structures that settled in PBEsol, whose conduction band lies too low. So four distorted starting structures were relaxed again at a k-point where that band lies 0.18 eV higher. The lowest structure that kept those electrons localised was relaxed in r²SCAN+rVV10 at the usual k-point, and kept them there too.", "HSE06 often makes so wide a gap too narrow, by a few tenths of an eV or, in the widest, by over 2 eV, so levels may lie further from one edge or both than is given, and one just inside the true gap may be missed."], "on_the_method": {"known_error": "This sort of defect wasn't checked systematically, but donors' levels deeper than 0.1 eV were 0.3 eV from measured ones on average, and anion vacancies' 0.5 eV."}}, "run_times": {"this_property": ["Our DFT code, r²SCAN single point, 2 runs (9 atoms): 6 s (300 k-points) and 8 s (72 k-points) on 4 vCPUs (AMD EPYC).", "Our DFT code, r²SCAN single point with band energies, 2 runs (9 atoms, 72 k-points): 7 s (bands at 26 k-points) and 11 s (bands at 74 k-points) on 4 vCPUs (AMD EPYC).", "Our DFT code, HSE06 single point with band energies (9 atoms, 72 k-points, bands at 1 k-point): 22 s on 16 vCPUs (AMD EPYC).", "Our DFT code, r²SCAN single point with band energies (9 atoms, 144 k-points, bands at 4 k-points): 6 s on 4 vCPUs (Intel Xeon 6975P-C).", "Our DFT code, r²SCAN DFPT Γ-point phonons, permittivity and Born charges with their ground state (9 atoms, 144 k-points, further k-points of its own for the field's response): 74 s on 4 vCPUs (Intel Xeon 6975P-C).", "pydefect, finite-size charge corrections, 17 runs: 2 to 4 s each on 4 vCPUs, summing to 40 s.", "Its runs, timed or not, include those on the perfect crystal, and the semilocal search for the defect's structures."]}}